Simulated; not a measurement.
{"conductor": "Ni (fcc)", "space_group": "Fm-3m (225)", "shape": "a free-standing (100) film", "atoms_in_the_bare_cut's_repeat": "Ni7", "nominal_thickness_nm_at_PBEsol's_lattice": 1.21, "series": ["The (100) films of Ni (fcc)", "Conductors' bare films of about 1.15 nm in thickness"], "about": "The ballistic conductance counts the channels that are open along the current, with the atoms at rest. It's the most that this perfect periodic structure could pass, with ideal contacts, and isn't a resistivity: a real line conducts far less once it's longer than a mean free path, and roughness can scatter its surface's states most.", "method": "Plane-wave PAW DFT in VASP, in PBEsol, r²SCAN and RPBE, at 450 eV, with the datasets Ni, about 15 Å of vacuum and no dipole correction. The structure is PBEsol's, and in r²SCAN and RPBE it's scaled evenly to that method's own bulk volume, without being relaxed again. The self-consistent run, which gives the work function, has a Gaussian smearing of 0.06 eV, and k-points that span 60 Å or more. In its fixed potential we took the bands and their slopes at 1710 k-points in PBEsol, on a mesh that is 3 times as fine near the Fermi level. Our own script then continued each level linearly across its cell of that mesh, found the chemical potential at 300 K, and averaged the number of open channels over the electrons' energies. The bulk's values are calculated likewise, along the same direction. The nominal thickness is that of a layer that holds the conductor's atoms at the bulk's mean volume for an atom. The excess energy is at 0 K, over as much of the bulk crystal as its atoms make. 1 fΩ m² is 10⁻¹⁵ Ω m², and one quantum is 77.5 µS.", "structure_found_by": "It's a flat cut through the crystal. It keeps PBEsol's bulk lattice along its plane, in the shortest repeat. PBEsol relaxed all its atoms, both as cut and from a shaken start with no symmetry. The shaken one ended no lower, to within 4 meV, so PBEsol then relaxed the other. Longer repeats and other packings weren't searched, so it needn't be the lowest form, and a real film might reconstruct or break up. PBEsol's relaxation has 0.1 eV of smearing, and k-points that span 40 Å or more. With those it also tried a start with parallel moments and one with mixed signs. As in the bulk, it was relaxed with moments, and the lowest state was kept. The other methods start from its moments. Each method's final run also started from larger moments, whose state is taken, with no further relaxation, if it's over 3 meV lower. Another magnetic order may be lower still.", "tests": "Our sums gave free electrons' exact conductance within 1% in one, two and three dimensions, but they can miscount at a node or a small gap, usually upwards, unless the mesh there is very fine. Several metals' bulk conductances are within about 1% of those that a second code, our DFT code, gave by another method, and CoSi's and CuAl2's within 3%. A finer mesh moved most tested bulks' by at most about 1%. In seven films, of Cu, Ru, Mo, NiAl, MoP, CoSi and NbAs, a cutoff of 600 eV, 5 Å more vacuum, denser k-points or a finer mesh for the bands moved r²SCAN's conductance by at most 1.1%, its excess energy by 0.4% and its work function by 0.03 eV (0.7%). ", "lab_check": "The conductance hasn't been checked against measurements. The work functions missed our check, on 24 clean faces of ten elements, in films of 1.5 nm or more, against Derry, Kern and Worth's recommended values (as arXiv:1902.07811 quotes them). On average r²SCAN's were 0.28 eV (5.9%) off, PBEsol's 0.20 eV (4.2%) and RPBE's 0.41 eV (8.7%), mostly too low, where our mark was 5%. Their changes between faces were 38 to 43% off, against a mark of 35%, though about 89% had the right sign.", "results": {"PBEsol": {"ballistic_conductance_along": {"[011]": {"in_quanta_of_2e2_over_h_per_nm_of_width": 25.5, "per_area_of_the_cross_section_per_fOhm_m2": 1.63, "the_bulk's_per_fOhm_m2": 1.9, "over_the_bulk's": 0.857, "quanta_with_the_chemical_potential_shifted_by_eV": {"-0.2": 25.5, "-0.1": 25.6, "+0.1": 24.2, "+0.2": 22.4}, "percent_in_the_up_spin": 33, "conductivity_over_the_bulk's_if_all_states_had_one_lifetime": 0.828}, "[001]": {"in_quanta_of_2e2_over_h_per_nm_of_width": 26.0, "per_area_of_the_cross_section_per_fOhm_m2": 1.66, "the_bulk's_per_fOhm_m2": 1.94, "over_the_bulk's": 0.856, "quanta_with_the_chemical_potential_shifted_by_eV": {"-0.2": 25.7, "-0.1": 26.0, "+0.1": 24.4, "+0.2": 21.9}, "percent_in_the_up_spin": 31, "conductivity_over_the_bulk's_if_all_states_had_one_lifetime": 0.828}}, "density_of_states_at_the_chemical_potential_per_eV_and_atom_of_the_conductor": 1.64, "the_bulk's_density_of_states": 1.67, "work_function_eV": 5.06, "excess_energy_eV_per_atom": 0.281, "excess_energy_per_nominal_surface_J_m2": 2.63, "moments_in_the_atoms'_spheres_muB": {"least": 0.61, "most": 0.72, "sum": 4.63}}, "r²SCAN": {"lengths_scaled_by": 1.0049, "ballistic_conductance_along": {"[011]": {"in_quanta_of_2e2_over_h_per_nm_of_width": 25.0, "per_area_of_the_cross_section_per_fOhm_m2": 1.59, "the_bulk's_per_fOhm_m2": 1.7, "over_the_bulk's": 0.938, "quanta_with_the_chemical_potential_shifted_by_eV": {"-0.2": 22.2, "-0.1": 23.4, "+0.1": 25.8, "+0.2": 23.9}, "percent_in_the_up_spin": 35, "conductivity_over_the_bulk's_if_all_states_had_one_lifetime": 0.898}, "[001]": {"in_quanta_of_2e2_over_h_per_nm_of_width": 25.0, "per_area_of_the_cross_section_per_fOhm_m2": 1.59, "the_bulk's_per_fOhm_m2": 1.68, "over_the_bulk's": 0.946, "quanta_with_the_chemical_potential_shifted_by_eV": {"-0.2": 21.9, "-0.1": 23.2, "+0.1": 25.6, "+0.2": 23.2}, "percent_in_the_up_spin": 33, "conductivity_over_the_bulk's_if_all_states_had_one_lifetime": 0.898}}, "density_of_states_at_the_chemical_potential_per_eV_and_atom_of_the_conductor": 1.3, "the_bulk's_density_of_states": 1.2, "work_function_eV": 4.96, "excess_energy_eV_per_atom": 0.273, "excess_energy_per_nominal_surface_J_m2": 2.53, "moments_in_the_atoms'_spheres_muB": {"least": 0.74, "most": 0.81, "sum": 5.34}}, "RPBE": {"lengths_scaled_by": 1.026, "ballistic_conductance_along": {"[011]": {"in_quanta_of_2e2_over_h_per_nm_of_width": 24.4, "per_area_of_the_cross_section_per_fOhm_m2": 1.52, "the_bulk's_per_fOhm_m2": 1.74, "over_the_bulk's": 0.874, "quanta_with_the_chemical_potential_shifted_by_eV": {"-0.2": 23.7, "-0.1": 24.8, "+0.1": 23.7, "+0.2": 21.4}, "percent_in_the_up_spin": 34, "conductivity_over_the_bulk's_if_all_states_had_one_lifetime": 0.853}, "[001]": {"in_quanta_of_2e2_over_h_per_nm_of_width": 24.7, "per_area_of_the_cross_section_per_fOhm_m2": 1.54, "the_bulk's_per_fOhm_m2": 1.76, "over_the_bulk's": 0.873, "quanta_with_the_chemical_potential_shifted_by_eV": {"-0.2": 23.9, "-0.1": 25.0, "+0.1": 23.6, "+0.2": 20.7}, "percent_in_the_up_spin": 31, "conductivity_over_the_bulk's_if_all_states_had_one_lifetime": 0.853}}, "density_of_states_at_the_chemical_potential_per_eV_and_atom_of_the_conductor": 1.7, "the_bulk's_density_of_states": 1.73, "work_function_eV": 4.71, "excess_energy_eV_per_atom": 0.221, "excess_energy_per_nominal_surface_J_m2": 1.96, "moments_in_the_atoms'_spheres_muB": {"least": 0.64, "most": 0.74, "sum": 4.8}}}, "agreement_on_the_conductance_per_area": {"[011]": {"range_across_methods_as_percent_of_their_mean": 7, "it_is": "below the bulk's in every method"}, "[001]": {"range_across_methods_as_percent_of_their_mean": 8, "it_is": "below the bulk's in every method"}}, "inside_the_film": {"about": "In PBEsol. The shares of the conductance along [011] weigh each state by its projections on the atoms' spheres, which favour d orbitals.", "layers": 7, "spacings_of_the_top_layers_in_the_bulk_and_here_A": [[1.731, 1.673], [1.731, 1.743], [1.731, 1.737]], "percent_of_the_conductance_by_layer_from_the_top": [["Ni", 14.0], ["Ni", 13.8], ["Ni", 14.5], ["Ni", 15.4], ["Ni", 14.5], ["Ni", 13.8], ["Ni", 14.0]]}, "structure_in_PBEsol": {"repeat_A": [[2.4478, 0.0, 0.0], [0.0, 2.4478, 0.0]], "currents'_directions": {"[011]": [1.0, 0.0, 0.0], "[001]": [0.707, 0.707, 0.0]}, "atoms_A": [["Ni", 0.0, 0.0, 7.547], ["Ni", 1.224, 1.224, 9.219], ["Ni", 0.0, 0.0, 10.963], ["Ni", 1.224, 1.224, 12.7], ["Ni", 0.0, 0.0, 14.437], ["Ni", 1.224, 1.224, 16.181], ["Ni", 0.0, 0.0, 17.853]], "their_moments_muB": [0.72, 0.65, 0.64, 0.6, 0.64, 0.65, 0.72]}, "run_times": ["PBEsol relaxation of a bulk crystal, in VASP, 2 runs (1 atoms): 11 to 24 s each on 16 vCPUs (AMD EPYC, Intel Xeon).", "PBEsol bands of a bulk crystal, in VASP (1 atoms): 44 s on 16 vCPUs (AMD EPYC).", "r²SCAN relaxation of a bulk crystal, in VASP, 2 runs (1 atoms): 54 to 55 s each on 16 vCPUs (AMD EPYC, Intel Xeon).", "r²SCAN bands of a bulk crystal, in VASP (1 atoms): 229 s on 16 vCPUs (AMD EPYC).", "RPBE relaxation of a bulk crystal, in VASP, 2 runs (1 atoms): 16 to 18 s each on 16 vCPUs (AMD EPYC, Intel Xeon).", "RPBE bands of a bulk crystal, in VASP (1 atoms): 101 s on 16 vCPUs (AMD EPYC).", "PBEsol relaxation of a film, in VASP, 3 runs (7 atoms): 135 to 715 s each on 16 vCPUs (AMD EPYC, Intel Xeon).", "PBEsol single point of a film, in VASP, 3 runs (7 atoms): 141 to 204 s each on 16 vCPUs (AMD EPYC, Intel Xeon).", "PBEsol bands of a film, in VASP (7 atoms): 2,185 s on 16 vCPUs (AMD EPYC).", "PBEsol single point of a bulk crystal, in VASP (1 atoms): 72 s on 16 vCPUs (Intel Xeon).", "r²SCAN bands of a film, in VASP (7 atoms): 4,652 s on 16 vCPUs (Intel Xeon).", "r²SCAN single point of a film, in VASP (7 atoms): 649 s on 16 vCPUs (AMD EPYC).", "r²SCAN single point of a bulk crystal, in VASP (1 atoms): 136 s on 16 vCPUs (AMD EPYC).", "RPBE bands of a film, in VASP (7 atoms): 2,312 s on 16 vCPUs (AMD EPYC).", "RPBE single point of a film, in VASP (7 atoms): 179 s on 16 vCPUs (AMD EPYC).", "RPBE single point of a bulk crystal, in VASP (1 atoms): 67 s on 16 vCPUs (AMD EPYC)."]}